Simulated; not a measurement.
{"formula": "Ti4Cr2C3P3", "space_group": "C2/c", "property": "Bader charges", "method": {"name": "r²SCAN, with Bader's analysis of the density", "program": "our DFT code", "known_error": "In our tests on over 100 crystals, our DFT code's and VASP's mean charges of an element differed by 0.01 e in the median, and by about 0.3 e at most, in perchlorates, where our DFT code's match a calculation with all the electrons."}, "notes": ["A Bader charge is not an oxidation state: in a salt it's usually smaller, and in an alloy it also counts how the atoms share the space.", "Our own script averages the atoms' charges, and gives any maximum of the density on a bond between two like atoms of a non-metal or metalloid to those atoms.", "Electrons between the atoms, as in an electride, count as an atom's unless the density has a maximum there.", "The remaining notes are on the crystal's structure and ground state.", "r²SCAN puts the magnetic metals Cr, Fe and Co too low in energy beside many of their compounds, so one that has been made can seem unstable, most of all where that element is among its competing phases.", "r²SCAN can give a metal moments that are too large, or that the real one lacks, and can choose the wrong order."], "values": {"mean_charges_e": {"Ti": 1.64, "Cr": 1.18, "C": -1.8, "P": -1.17}, "mean_basin_volumes_Å3": {"Ti": 8.5, "Cr": 8.9, "C": 12.3, "P": 18.3}}, "structure": {"cell": {"a": 9.421, "b": 5.437, "c": 11.641, "beta": 105.6}, "sites": [["Ti", "8f", 0.1178, 0.0819, 0.1033], ["Ti", "8f", 0.2148, 0.0839, 0.3967], ["Cr", "8f", 0.0534, 0.4157, 0.9074], ["C", "4c", 0.25, 0.25, 0], ["C", "8f", 0.0835, 0.2491, 0.5], ["P", "4e", 0, 0.8962, 0.25], ["P", "8f", 0.1567, 0.4265, 0.2497]], "relaxed_in": "r²SCAN", "starting_structure": "a calculated one from the Open Quantum Materials Database"}, "ground_state": {"method": "r²SCAN", "program": "our DFT code", "energy_above_hull_meV_per_atom": 65, "magnetic_order": "antiferromagnetic"}, "run_times": {"this_property": ["Our DFT code, r²SCAN single point with Bader charges (24 atoms, 324 k-points, spin-polarised): 2.1 min on 16 vCPUs (AMD EPYC)."]}}